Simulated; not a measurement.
{"formula": "NpCmPo6", "space_group": "Amm2", "property": "relaxed structure and formation energy", "method": {"name": "r²SCAN+rVV10", "program": "dft", "known_error": "On compounds of Pa to Cm in our tests, with or without rVV10, it missed over 50 measured formation enthalpies by 0.07 to 0.08 eV per atom and 147 volumes by 2.2% on average."}, "notes": ["One compound that might be among its lowest competing phases, NpPo₅ (structure by analogy, space group Pna2_1, with 24 atoms in its primitive cell), went uncalculated, so the energy above the hull may be too low.", "DFT took every step of the relaxation. No distortion of lower symmetry was looked for, except any that an order of spins or orbitals brings, so the crystal may be unstable against one.", "The values with spin–orbit coupling rest on a further run, with no atom moved and the spins started along c. All the others leave it out. With Pa to Cm we haven't tested the coupling's effect on the formation energy against measurement, and it can differ much between functionals and between programs.", "The hull is built from a list of measured and predicted phases of these elements, in the same method. Most of those were relaxed by a learned potential and then loosely by DFT, which in a few left the potential's cell as it was.", "In our tests the cohesive energies of Th to Cm missed by up to 1 eV per atom.", "Without spin–orbit coupling, which lowers free atoms of Tl, Pb, Bi and Po, the cohesive energy is too high.", "The density takes Po's mass number as 209.", "The density takes Cm's mass number as 247.", "The states at the Fermi level are averaged over about 0.1 eV.", "A label such as Po1 counts that element's sites, in the structure's order.", "Our list of phases has no other structure of this formula, so none was compared.", "Nearly all the compounds of Cm and Po from which the hull is built are copies of like elements' compounds, so a missing competing phase is likelier than usual.", "A partly filled 5f shell has several states in r²SCAN, and a calculation can end in one that is up to 0.1 eV per atom above the lowest, with another gap and another ranking of the magnetic orders. In our tests, r²SCAN's volumes for metals with moments on uranium, plutonium or americium ran from 6% too small to 15% too large.", "The moments on neptunium are the spins alone, without the orbital moment, which opposes the spin and is usually as large or larger. The real moments on neptunium, and their order, may be quite different, and in many such metals they vanish.", "DFT can miss strong correlation in the 5f bands of neptunium, so the real states at the Fermi level may be quite different.", "r²SCAN+rVV10 can give a metal moments that are too large, or that the real one lacks, and can choose the wrong order."], "caution": "Some of these results are doubtful; see the notes after them.", "values": {"formation_energy_eV_per_atom": -0.786, "energy_above_hull_meV_per_atom": 0, "cohesive_energy_eV_per_atom": 3.75, "band_gap_eV": 0.0, "states_at_fermi_level_per_eV_per_atom": 0.29, "unenhanced_sommerfeld_coefficient_mJ_per_K2_per_mol_of_atoms": 0.69, "density_g_per_cm3": 10.62, "volume_Å3_per_atom": 33.96, "magnetic_order": "ferrimagnetic", "kind_of_order_is_decided_in_this_method": true, "net_moment_μB_per_formula_unit": 3.85, "formation_energy_with_spin_orbit_eV_per_atom": -0.676, "band_gap_with_spin_orbit_eV": 0.0, "states_at_fermi_level_with_spin_orbit_per_eV_per_atom": 0.34, "dimensions_of_bonding": 2, "is_polar": true, "nearest_neighbours_Å": {"Po–Po": 3.2, "Cm–Po": 3.33, "Np–Po": 3.33}, "neighbours": {"Np": "9 Po at 3.33 to 3.45 Å", "Cm": "9 Po at 3.33 to 3.44 Å", "Po1 and Po6": "4 Po at 3.20 Å and 2 Cm at 3.42 to 3.44 Å", "Po2 and Po4": "4 Po at 3.20 Å and 2 Np at 3.41 to 3.45 Å", "Po3": "1 Np at 3.33 Å and 4 Cm at 3.34 Å", "Po5": "1 Cm at 3.33 Å and 4 Np at 3.34 Å"}, "lowest_mixture_of_other_formulas": [{"formula": "CmPo3", "space_group": "Cmcm", "share_of_atoms": 0.5, "formation_energy_eV_per_atom": -0.828, "structure_is_by_analogy": true}, {"formula": "NpPo3", "space_group": "Cmcm", "share_of_atoms": 0.5, "formation_energy_eV_per_atom": -0.74, "structure_is_by_analogy": true}], "energy_above_that_mixture_meV_per_atom": -2}, "structure": {"cell": {"a": 4.552, "b": 4.505, "c": 26.498}, "sites": [["Np", "2a", 0, 0, 0], ["Cm", "2b", 0.5, 0, 0.3389], ["Po", "2a", 0, 0, 0.2417], ["Po", "2a", 0, 0, 0.5966], ["Po", "2a", 0, 0, 0.8743], ["Po", "2b", 0.5, 0, 0.0977], ["Po", "2b", 0.5, 0, 0.4646], ["Po", "2b", 0.5, 0, 0.7418]], "relaxed_in": "r²SCAN+rVV10", "before_relaxation": {"source": "a guess, made by putting other elements into another crystal's structure, with its cell estimated from like compounds, by learned potentials and a fit to DFT's volumes", "space_group": "Amm2", "cell": {"a": 4.567, "b": 4.562, "c": 27.107}, "sites": [["Np", "2a", 0, 0, 0], ["Cm", "2b", 0.5, 0, 0.3402], ["Po", "2a", 0, 0, 0.2451], ["Po", "2a", 0, 0, 0.5902], ["Po", "2a", 0, 0, 0.8779], ["Po", "2b", 0.5, 0, 0.0903], ["Po", "2b", 0.5, 0, 0.4664], ["Po", "2b", 0.5, 0, 0.7451]]}}, "notes_on_the_results": {"notes": ["The strongest bonds, judged by their lengths, form layers, and the shortest contact between those is Po–Po at 4.43 Å.", "The formation energy is relative to α-Np, antiferromagnetic distorted double hcp Cm and simple cubic Po.", "The relaxed crystal is itself among the listed phases, one built by analogy with a form of NdUTe₆.", "Polonium, neptunium and curium have no stable isotopes, so this crystal is radioactive."]}, "run_times": {"relaxation_and_ground_state": ["r²SCAN+rVV10 single point, 4 runs (8 atoms, spin-polarised): from 2.5 min to 3.4 min (both of those: 120 k-points, light settings) on 4 vCPUs (Intel Xeon), summing to 12 min.", "r²SCAN+rVV10 single point, 9 runs (spin-polarised, light settings): from 48 s (8 atoms, 196 k-points) to 39 min (16 atoms, 98 k-points) on 16 vCPUs, summing to 73 min.", "r²SCAN+rVV10 single point, 4 runs (spin-polarised): from 16 min (32 atoms, 40 k-points, light settings) to 38 min (16 atoms, 180 k-points) on 32 vCPUs, summing to 94 min.", "r²SCAN+rVV10 relaxation, 4 runs (spin-polarised): from 21 min (8 atoms, 324 k-points, 12 steps) to 2.8 h (32 atoms, 36 k-points, 16 steps) on 16 vCPUs (Intel Xeon), summing to 4.2 h.", "r²SCAN+rVV10 relaxation, 3 runs (spin-polarised): from 2.3 h (16 atoms, 72 k-points, 13 steps) to 4.5 h (32 atoms, 120 k-points, 10 steps) on 32 vCPUs (Intel Xeon), summing to 11 h.", "r²SCAN+rVV10 relaxation, with its SCF unconverged, 2 runs (16 atoms, spin-polarised): 19 min (240 k-points) and 24 min (72 k-points) on 16 vCPUs.", "r²SCAN+rVV10 relaxation, with its SCF unconverged (32 atoms, 120 k-points, spin-polarised): 94 min on 32 vCPUs (Intel Xeon).", "r²SCAN+rVV10 relaxation, out of memory (32 atoms, 120 k-points, spin-polarised): 6 s on 32 vCPUs (Intel Xeon).", "r²SCAN+rVV10 single point, with its SCF unconverged (16 atoms, 180 k-points, spin-polarised): 32 min on 16 vCPUs (Intel Xeon).", "r²SCAN+rVV10 single point with band energies, with its SCF unconverged (16 atoms, 180 k-points, bands at 131 k-points, spin-polarised): 34 min on 16 vCPUs (Intel Xeon).", "r²SCAN+rVV10 single point with band energies (16 atoms, 180 k-points, bands at 131 k-points, spin-polarised): 37 min on 32 vCPUs (Intel Xeon).", "r²SCAN+rVV10 single point with density of states (16 atoms, 48 k-points, 384-point k-mesh for the density of states, spin-polarised): 36 min on 16 vCPUs (Intel Xeon).", "r²SCAN+rVV10+SOC single point with density of states, with its SCF unconverged (16 atoms, 48 k-points, 384-point k-mesh for the density of states): 1.7 h on 16 vCPUs (Intel Xeon).", "r²SCAN+rVV10+SOC single point with density of states (16 atoms, 48 k-points, 384-point k-mesh for the density of states): 2.0 h on 32 vCPUs (Intel Xeon).", "Together these used 680 vCPU-hours."]}}